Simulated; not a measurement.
{"reaction": "[Sb(OH)₄]⁻ + Cl⁻ + H⁺ ⇌ [SbCl(OH)₃]⁻ + H₂O", "what": "Exchange of hydroxide, oxide or water for Cl⁻, and a proton, to give Sb(III) with 1 × chloride, at a net charge of −1", "ligand": {"name": "chloride", "as_a_neutral_molecule": "HCl", "SMILES_without_its_movable_protons,_and_with_its_donors_numbered": "[Cl-:1]"}, "about": "An equilibrium in water at 25 °C and infinite dilution, of the sort that decides what wet etches, cleans and polishes dissolve and keep in solution. A complex here has one central atom, and is given in its lowest form found, with whatever number of bound waters that has. Ions and ligands are crossed to fill series, so many of these species would really precipitate, polymerise or react further, or form too slowly to be seen, and none of that is considered.", "series": ["Exchange of hydroxide, oxide or water for Cl⁻, and a proton, to give M(III) with 1 × chloride, at a net charge of −1", "Exchange of hydroxide, oxide or water for L, with a charge of −1, and a proton, to give Sb(III) with 1 × L, at a net charge of −1", "Exchange of hydroxide, oxide or water for Cl⁻, and a proton, to give Sb(III) with n × chloride, at a net charge of −1", "Exchange of hydroxide, oxide or water for Cl⁻, and a proton, to give Sb(III) with 1 × chloride, at a net charge of q"], "method": {"solvent": "There are two models of the water, both inside a continuum. The fuller one gives each solute 12 explicit outer waters, beyond any that are bound to its centre. The other has no outer waters. The continuum has no hydrogen bonds, and hydrates small or highly charged ions too weakly, so without outer waters a reaction that neutralises charge is often too favourable by many powers of ten.", "structures": "The learned potential OrbMol-v2, with a cheap continuum and corrections from DFT, searched the number of bound waters, the donors, the protons' places, the shape and the conformation. The lowest forms were then relaxed in B3LYP-D4 by PySCF, in C-PCM water with SMD's radii, with def2-SVP on H to F, def2-TZVP on heavier atoms (less the main groups' f functions), and diffuse functions on N, chalcogens and halogens. They were ranked by their free energy in ωB97M-V, the main method, less 8 kJ/mol for each bound water, which is our estimate of its gain from outer waters. The lowest was given outer waters, as were any close second and any likely form with one or two more bound waters, which may last only among outer ones. The lowest of those was then taken, by that method and the potential's vibrations, or by DFT's own where those were in doubt. It's used in every method. The model with no outer waters uses the form from which that cluster was begun, which needn't be its own lowest. Except under its clusters, a species is described below as it is with no outer waters.", "outer_waters": "The learned potential searched about 250 arrangements of the outer waters on that form, and B3LYP-D4 relaxed the whole of the likeliest cluster in which the solute keeps its protons and ligands. Its vibrations are from one-sided differences of DFT's forces, less the potential's estimate of their anharmonic error. A solute X has the chemical potential of X(H₂O)₁₂, less that of (H₂O)₁₂ at a twelfth of the liquid's concentration. One minimum so stands for the liquid's many arrangements. Bound waters may come off as it relaxes, which leaves more than 12 outer ones, and those further ones are subtracted at water's own chemical potential. The solute's conformation isn't searched again among the waters, so it may keep an inner hydrogen bond that they would really open. A free ligand, or an ion with only water's ligands, usually has the mean of two or three independent searches. Any CCSD(T) value with outer waters is ωB97M-V's, plus what CCSD(T) changes in the reaction without them, in which each proton is for this counted as H₃O⁺ less H₂O. There is none if a species has another form among the waters.", "free_energies": "All methods share the terms for nuclear motion: a rigid rotor with B3LYP-D4's unscaled harmonic vibrations, from differences of its forces, with Grimme's free-rotor entropy for modes under about 100 cm⁻¹. Small imaginary wavenumbers, which waters' nearly free turns often give, count as real. The terms include the spin's multiplicity and the symmetry number, which for a complex and its clusters is that of its donors on the nearest ideal polyhedron, halved if it's chiral and its ligand isn't. A linear complex has the whole molecule's, if that is larger. Other forms, conformers and orbital degeneracy aren't counted. Solutes are at 1 mol/L, and water is the pure liquid.", "energies": "Final energies are single points by PySCF, in the def2-TZVPD basis with density fitting, in SMD's continuum of water at 25 °C, with SMD18's radii for Br and I and at least 2 Å for each metal. Elements past Kr have def2's scalar-relativistic core potentials, and there is no other relativity, no spin–orbit coupling and no counterpoise correction. The second continuum is C-PCM, with 1.2 times the van der Waals radii (1.32 Å for H, and at least 2.4 Å for metals) and no surface tensions. The values in a vacuum are on the same structures. There most ions with two or more negative charges don't bind their last electrons, which only the basis holds in. CCSD(T) is a composite estimate of its basis limit in a vacuum, with ωB97M-V's solvation energy added: Hartree–Fock in quadruple zeta, MP2's correlation extrapolated from triple and quadruple zeta (both by PySCF), and Psi4's DLPNO-CCSD(T) less its local MP2 in triple zeta, with its normal cut-offs, but for a tight one on pairs and looser ones on triples. The bases are jun-cc-pV(n+d)Z for H, B to F and Al to Cl, cc-pwCVnZ for the d block, and aug-cc-pwCVnZ less its highest diffuse shell for the heavier p block, with core potentials from Cu on. The d block's outer cores and the heavier p block's d shells are correlated, and other cores are frozen. On 14 small reactions of ours, the local approximation was 0.014 eV (0.6% of their mean size) from canonical CCSD(T) on average, and at most 0.04 eV (3%), and bound every complex a little too weakly.", "water": "With outer waters, a water molecule's chemical potential is the step from (H₂O)₁₂ to (H₂O)₁₃, by the means of about 16 searches of each. Without them, it's that of one molecule in the continuum, at 55.34 mol/L.", "protons": "With outer waters, the proton's chemical potential is calculated, as the step from (H₂O)₁₂ to H⁺(H₂O)₁₂. Without them it isn't calculated: its hydration free energy is −1112.5 kJ/mol, which Tissandier and colleagues derived from measurements (as given by Kelly, Cramer and Truhlar, J. Phys. Chem. B 111, 408).", "properties": "Charges, spins and Wiberg's bond orders are of ωB97M-V's orbitals in SMD, in intrinsic atomic orbitals that are built on the free atoms' Hartree–Fock orbitals. The frontier levels are that calculation's too, where the lowest empty one is often a diffuse state, and the dipole is about the centre of mass.", "tests": "Of 464 species that were searched again with twice the starts, 13 came out over 14 kJ/mol lower with outer waters, which is 2.5 powers of ten in a constant, and 13 as much higher. The largest fall was 25 kJ/mol. Of 925 searches of outer waters on ions that had several, 1 ended over 25 kJ/mol above their middle one, or the lower of two. Such a stray is left out, but wouldn't be noticed in a complex with a ligand, which nearly always has only one. In 189 reactions with no outer waters, ωB97M-V/def2-QZVPPD was 2.9 kJ/mol from the main method on average (4.2% of their free energies' mean size). In 189 reactions with no outer waters, ωB97M-V by Psi4 was 0.9 kJ/mol from the main method on average (1.3% of their free energies' mean size).", "runs": "The runs below include those on rival forms, whose warnings needn't apply to the forms that are used."}, "results": [{"model": "with 12 outer waters", "equation": "[Sb(OH)₄]⁻ + Cl⁻ + H⁺ ⇌ [SbCl(OH)₃]⁻ + H₂O", "known_error": "We found too few measured constants of this sort to check it. As a rough guide, this is the check of our binding constants. Against 553 binding constants that were measured, or follow from measured constants, ωB97M-V's values with 12 outer waters were 2.5 powers of ten off on average (50% of their mean size), with a mean error of +1.8.", "scatter": "Independent searches of one solute's outer waters scatter by about 6 kJ/mol, which here is a standard deviation of about 1.3 in the value.", "log₁₀ K of exchange": {"ωB97M-V": 9.9, "PBE0-D3(BJ)": 9.3, "r²SCAN-D4": 7.6, "CCSD(T)": 11.3}, "agreement": "The 4 methods agree in sign, and span 3.7, or 37% of ωB97M-V's value. They share the structures and the model of the water, whose errors aren't in that spread."}, {"model": "with no outer waters", "equation": "[Sb(OH)₄]⁻ + Cl⁻ + H⁺ ⇌ [SbCl(OH)₃]⁻ + H₂O", "known_error": "We found too few measured constants of this sort to check it. As a rough guide, this is the check of our binding constants. Against 553 binding constants that were measured, or follow from measured constants, ωB97M-V's values with no outer waters were 9.3 powers of ten off on average (185% of their mean size), with a mean error of +9.3.", "log₁₀ K of exchange": {"ωB97M-V": 16.9, "PBE0-D3(BJ)": 20.2, "r²SCAN-D4": 18.5, "LC-ωPBE-D3(BJ)": 20.0, "CCSD(T)": 20.0}, "agreement": "The 5 methods agree in sign, and span 3.3, or 20% of ωB97M-V's value. They share the structures and the model of the water, whose errors aren't in that spread.", "in_another_continuum": {"ωB97M-V in C-PCM": 15.3}}], "free_energy's_parts_kJ_per_mol": {"ωB97M-V energy in a vacuum": -1536.9, "ωB97M-V SMD solvation": 283.4, "the protons' cited hydration": 1112.5, "B3LYP-D4 nuclear motion, with spin and symmetry": 44.4, "total with no outer waters": -96.6, "ωB97M-V change to the model with outer waters": 39.9, "total with 12 outer waters": -56.6}, "species": [{"species": "[Sb(OH)₄]⁻", "spin": "singlet", "coordination_number": 4, "shape": "seesaw", "bonds_to_the_centre": [{"donor": "OH", "B3LYP-D4_lengths_Å": [2.046, 2.047, 2.145, 2.206], "ωB97M-V_bond_orders": [0.63, 0.63, 0.52, 0.46]}], "ωB97M-V_charges_e": {"Sb": 1.53, "OH, on average": -0.63}, "most_positive_proton": {"on": "O", "ωB97M-V_charge_e": 0.38, "B3LYP-D4_bond_length_Å": 0.971}, "ωB97M-V_levels_eV": {"highest filled": -8.727, "lowest empty": 1.057}, "ωB97M-V_dipole_D": 5.67, "ωB97M-V_SMD_solvation_energy_kJ_per_mol": -292.5, "CCSD_T1_diagnostic": 0.0166, "B3LYP-D4_zero_point_energy_kJ_per_mol": 130.6, "symmetry_number": 2, "searched": {"relaxations by the learned potential": 264, "constitutions ranked by DFT": 8, "forms that DFT began to relax": 7}, "other_forms": [{"form": "[SbO(OH)₂]⁻", "spin": "singlet", "shape": "trigonal pyramidal", "donors": {"OH": 2, "O": 1}, "free_energy_above_it_with_no_outer_waters_kJ_per_mol": {"ωB97M-V": 14.5, "PBE0-D3(BJ)": 12.0, "r²SCAN-D4": 15.4, "LC-ωPBE-D3(BJ)": 11.3}}], "its_clusters_with_outer_waters": [{"hydrogen_bonds_given_to_the_outer_waters": 3, "hydrogen_bonds_taken_from_them": 6, "ωB97M-V_charge_on_them_e": -0.43, "B3LYP-D4_bonds_to_the_centre_Å": {"OH": [2.039, 2.039, 2.157, 2.272]}, "ωB97M-V_chemical_potential_less_that_with_no_outer_waters_kJ_per_mol": -0.2}, {"hydrogen_bonds_given_to_the_outer_waters": 4, "hydrogen_bonds_taken_from_them": 6, "ωB97M-V_charge_on_them_e": -0.41, "B3LYP-D4_bonds_to_the_centre_Å": {"OH": [2.044, 2.045, 2.158, 2.257]}, "ωB97M-V_chemical_potential_less_that_with_no_outer_waters_kJ_per_mol": 1.3}, {"hydrogen_bonds_given_to_the_outer_waters": 4, "hydrogen_bonds_taken_from_them": 8, "ωB97M-V_charge_on_them_e": -0.54, "B3LYP-D4_bonds_to_the_centre_Å": {"OH": [2.044, 2.053, 2.189, 2.212]}, "ωB97M-V_chemical_potential_less_that_with_no_outer_waters_kJ_per_mol": -2.4}]}, {"species": "Cl⁻", "spin": "singlet", "ωB97M-V_most_negative_donor's_charge_e": -1.0, "ωB97M-V_levels_eV": {"highest filled": -8.9, "lowest empty": 2.17}, "ωB97M-V_dipole_D": 0.0, "ωB97M-V_SMD_solvation_energy_kJ_per_mol": -269.7, "CCSD_T1_diagnostic": 0.0066, "B3LYP-D4_zero_point_energy_kJ_per_mol": 0.0, "symmetry_number": 1, "its_clusters_with_outer_waters": [{"hydrogen_bonds_given_to_the_outer_waters": 0, "hydrogen_bonds_taken_from_them": 4, "ωB97M-V_charge_on_them_e": -0.25, "ωB97M-V_chemical_potential_less_that_with_no_outer_waters_kJ_per_mol": -32.2}, {"hydrogen_bonds_given_to_the_outer_waters": 0, "hydrogen_bonds_taken_from_them": 4, "ωB97M-V_charge_on_them_e": -0.27, "ωB97M-V_chemical_potential_less_that_with_no_outer_waters_kJ_per_mol": -30.5}, {"hydrogen_bonds_given_to_the_outer_waters": 0, "hydrogen_bonds_taken_from_them": 4, "ωB97M-V_charge_on_them_e": -0.26, "ωB97M-V_chemical_potential_less_that_with_no_outer_waters_kJ_per_mol": -31.9}]}, {"species": "[SbCl(OH)₃]⁻", "spin": "singlet", "coordination_number": 4, "shape": "seesaw", "opposite_each_other": ["Cl and OH"], "bonds_to_the_centre": [{"donor": "Cl", "B3LYP-D4_lengths_Å": [2.902], "ωB97M-V_bond_orders": [0.28]}, {"donor": "OH", "B3LYP-D4_lengths_Å": [2.036, 2.036, 2.051], "ωB97M-V_bond_orders": [0.66, 0.66, 0.63]}], "ωB97M-V_charges_e": {"Sb": 1.53, "Cl": -0.79, "OH, on average": -0.58}, "most_positive_proton": {"on": "O", "ωB97M-V_charge_e": 0.382, "B3LYP-D4_bond_length_Å": 0.973}, "ωB97M-V_levels_eV": {"highest filled": -9.028, "lowest empty": 0.942}, "ωB97M-V_dipole_D": 3.79, "ωB97M-V_SMD_solvation_energy_kJ_per_mol": -248.0, "CCSD_T1_diagnostic": 0.0151, "B3LYP-D4_zero_point_energy_kJ_per_mol": 102.0, "symmetry_number": 1, "searched": {"relaxations by the learned potential": 264, "constitutions ranked by DFT": 7, "forms that DFT began to relax": 8}, "B3LYP-D4_harmonic_wavenumbers_cm⁻¹": "89 94 130 172 188 224 235 312 329 476 495 535 795 856 878 3738 3739 3763", "B3LYP-D4_atoms_Å": "Sb 0.000 0.000 0.000; Cl -2.662 1.047 0.488; O -0.194 -0.454 1.975; O 2.002 -0.405 0.181; O 0.443 1.963 0.306; H -1.105 -0.237 2.240; H 2.395 0.018 0.963; H -0.398 2.447 0.383", "its_clusters_with_outer_waters": [{"hydrogen_bonds_given_to_the_outer_waters": 3, "hydrogen_bonds_taken_from_them": 7, "ωB97M-V_charge_on_them_e": -0.33, "B3LYP-D4_bonds_to_the_centre_Å": {"Cl": [3.049], "OH": [2.016, 2.037, 2.056]}, "ωB97M-V_chemical_potential_less_that_with_no_outer_waters_kJ_per_mol": 6.0}], "the_first_cluster's_B3LYP-D4_atoms_Å": "Sb 0.000 0.000 0.000; Cl -2.972 0.255 0.632; O 0.119 -1.031 1.729; O 2.053 -0.066 -0.098; O 0.136 1.842 0.858; H -0.653 -0.915 2.335; H 2.520 0.182 0.736; H -0.701 2.365 0.780; O 3.416 0.486 2.294; H 4.384 0.464 2.317; H 3.104 -0.344 2.747; O -2.185 3.293 0.377; H -1.904 3.469 -0.552; H -2.661 2.435 0.349; O 3.004 1.439 -2.129; H 3.957 1.562 -2.002; H 2.715 0.849 -1.382; O -1.068 3.718 -2.131; H -0.126 3.666 -1.824; H -1.169 4.610 -2.494; O 1.183 -1.112 5.803; H 0.694 -0.283 5.574; H 1.867 -0.834 6.432; O 2.977 -2.534 -0.714; H 3.775 -2.406 -1.248; H 2.652 -1.616 -0.513; O 1.465 2.269 3.158; H 2.263 1.722 2.992; H 0.947 2.157 2.319; O -1.930 -0.532 3.513; H -2.419 -0.072 2.800; H -1.424 0.158 4.001; O 2.197 -1.675 3.292; H 1.414 -1.465 2.714; H 1.883 -1.530 4.216; O 1.421 3.453 -1.022; H 2.026 2.835 -1.493; H 1.057 2.903 -0.289; O -0.186 1.096 4.916; H -0.483 1.769 5.546; H 0.441 1.561 4.291; O 3.508 -3.652 1.805; H 3.067 -3.018 2.409; H 3.348 -3.278 0.909"}], "run_times": ["a search by a learned potential (OrbMol-v2, with a cheap continuum), with single points by B3LYP-D4 in C-PCM water in PySCF, 3 runs (3 to 9 atoms): 18 to 67 s each on 8 vCPUs (AMD EPYC).", "relaxation of the likeliest forms by B3LYP-D4 in C-PCM water, in PySCF, 4 runs (3 to 12 atoms): 17 to 131 s each on 4 vCPUs (AMD EPYC).", "a search by a learned potential (OrbMol-v2, with a cheap continuum), with single points and forces by B3LYP-D4 in C-PCM water in PySCF, 2 runs (11 to 12 atoms): 67 to 98 s each on 8 vCPUs (AMD EPYC, Intel Xeon).", "vibrations by B3LYP-D4 in C-PCM water, in PySCF, 4 runs (3 to 9 atoms): 5 to 137 s each on 4 vCPUs (AMD EPYC).", "def2-TZVPD single points in PySCF, in four functionals in SMD water, and in ωB97M-V also in C-PCM and a vacuum, 9 runs (1 to 9 atoms): 9 to 114 s each on 4 vCPUs (AMD EPYC).", "a search for forms with more bound waters by a learned potential (OrbMol-v2, with a cheap continuum), with single points by B3LYP-D4 in C-PCM water in PySCF, 2 runs (11 to 12 atoms): 28 to 32 s each on 8 vCPUs (AMD EPYC).", "a search of outer waters by a learned potential (OrbMol-v2, with a cheap continuum), 7 runs (37 to 45 atoms): 416 to 785 s each on 32 vCPUs (AMD EPYC, Intel Xeon).", "relaxation with outer waters by B3LYP-D4 in C-PCM water, in PySCF, 7 runs (37 to 45 atoms): 310 to 808 s each on 16 vCPUs (AMD EPYC, Intel Xeon).", "vibrations with outer waters by B3LYP-D4 in C-PCM water, in PySCF, 7 runs (37 to 45 atoms): 642 to 1,953 s each on 32 vCPUs (AMD EPYC).", "def2-TZVPD single points in PySCF, in three functionals in SMD water, 4 runs (44 to 45 atoms): 596 to 762 s each on 16 vCPUs (AMD EPYC, Intel Xeon).", "single point by B3LYP-D4 in C-PCM water, in PySCF (1 atoms): 11 s on 4 vCPUs (AMD EPYC).", "def2-TZVPD single points in PySCF, in three functionals in SMD water, 3 runs (37 atoms): 535 to 639 s each on 8 vCPUs (AMD EPYC, Intel Xeon).", "relaxation of the likeliest forms by B3LYP-D4 in C-PCM water, in PySCF (11 atoms): 81 s on 8 vCPUs (AMD EPYC)."]}